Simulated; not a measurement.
{"formula": "Ac3Os2O10", "space_group": "C2/m", "property": "Mössbauer parameters", "of": {"nucleus": "189Os"}, "method": {"name": "r²SCAN", "program": "dft", "known_error": "These runs use the DFT code's usual PAW data, as the ground state did."}, "notes": ["The parameters are for atoms at rest. Velocities are for the γ ray of 36.2 keV. The coupling is eQVzz, for the ground level's tabulated quadrupole moment Q of +860 mb (Stone, IAEA, INDC(NDS)-0833, 2021).", "The hyperfine field rests on the calculated magnetic order, leaves out its orbital and dipolar parts, which can be as large, and isn't given as a value. It has hardly been tested at this nucleus, and may be several times off.", "The isomer shift is against a source of ¹⁸⁹Ir, from the density at the nucleus by a straight line that is fitted to the measured shifts of 5 sites. So few sites, none of them in an alloy, make the known error itself unsure, and three of them are complex ions, which we calculated in salts of our own choice. We haven't compared this nucleus's calculated couplings with measured ones.", "Spin–orbit coupling is left out, which can move the gradients at and beside Os. In our tests it moved some heavy elements' by next to nothing, and Bi's in Bi₂Se₃ by over half.", "The gradients are those of the magnetic state, whose order, uneven filling of the orbitals or slight distortion can give a site a gradient or an asymmetry that the structure's symmetry forbids.", "The gradient at Os depends on how its open d shell is filled, which spin–orbit coupling, left out here, can change. In our tests on four salts of Fe with nearly degenerate d orbitals, the splittings were mostly 1.6 to 3 times too large.", "The remaining notes are on the crystal's structure and ground state.", "Without a U, r²SCAN can turn an insulating oxide or halide with moments into a metal.", "The magnetic orders were compared without spin–orbit coupling, which is strong on Os, and can change which is lowest.", "r²SCAN can give a metal moments that are too large, or that the real one lacks, and can choose the wrong order."], "caution": "The crystal's structure or ground state is in some doubt; see the notes after the results.", "values": {"sites": {"Os": {"isomer_shift_mm_per_s": -0.72, "quadrupole_coupling_mm_per_s": 13.88, "Vzz_1e21_V_per_m2": 19.5, "asymmetry": 0.78, "Vzz_axis": "at 85° to its shortest bond (to O)", "contact_hyperfine_field_T": null}}}, "structure": {"cell": {"a": 8.131, "b": 8.199, "c": 7.07, "beta": 116.61}, "sites": [["Ac", "2a", 0, 0, 0], ["Ac", "4h", 0, 0.2583, 0.5], ["Os", "4i", 0.3664, 0, 0.8237], ["O", "4i", 0.1025, 0, 0.7203], ["O", "4i", 0.3186, 0, 0.5268], ["O", "4i", 0.3653, 0, 0.1054], ["O", "8j", 0.1391, 0.2688, 0.2082]], "relaxed_in": "r²SCAN", "starting_structure": "a guess, made by putting other elements into another crystal's structure, and relaxing or resizing it with learned potentials"}, "ground_state": {"method": "r²SCAN", "program": "dft", "energy_above_hull_meV_per_atom": 0, "magnetic_order": "antiferromagnetic", "kind_of_order_is_decided_in_this_method": false}, "notes_on_the_results": {"notes": ["At Os the calculation gives a contact hyperfine field of size 40.9 T.", "By Löwdin's projections in the DFT code, Os's d orbitals hold 5.73 electrons, and dxy + dx²−y² − (dxz + dyz)/2 − dz² is +0.14, with z along the axis of Vzz. These counts move charge from anions to cations, so they compare only between sites with like neighbours, and to about 0.03 electron. A positive imbalance makes Vzz more positive, but uneven p orbitals, which aren't counted, often outweigh it.", "The remaining notes are on the crystal's structure and ground state.", "The magnetic order is undecided, since the lowest states are too close to rank with confidence."]}, "run_times": {"this_property": ["r²SCAN single point with electric field gradients (30 atoms, 245 k-points, spin-polarised): 78 s on 16 vCPUs (Intel Xeon).", "r²SCAN single point with electric field gradients on a coarser k-mesh as a check (30 atoms, 144 k-points, spin-polarised): 70 s on 16 vCPUs (Intel Xeon).", "r²SCAN single point (30 atoms, 240 k-points, spin-polarised): 88 s on 16 vCPUs (AMD EPYC).", "Together these used 63 vCPU-minutes."]}}